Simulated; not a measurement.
{"formula": "Ti2CrNi9", "space_group": "P4/mmm", "property": "Bader charges", "method": {"name": "r²SCAN, with Bader's analysis of the density", "program": "our DFT code", "known_error": "In our tests on over 100 crystals, our DFT code's and VASP's mean charges of an element differed by 0.01 e in the median, and by about 0.3 e at most, in perchlorates, where our DFT code's match a calculation with all the electrons."}, "notes": ["Sites are numbered by element in the order of the structure's list, and are given only where an element's atoms differ by 0.05 e or more.", "A Bader charge is not an oxidation state: in a salt it's usually smaller, and in an alloy it also counts how the atoms share the space.", "Our own script averages the atoms' charges, and gives any maximum of the density on a bond between two like atoms of a non-metal or metalloid to those atoms.", "Electrons between the atoms, as in an electride, count as an atom's unless the density has a maximum there.", "The remaining notes are on the crystal's structure and ground state.", "r²SCAN puts the magnetic metals Cr, Fe and Co too low in energy beside many of their compounds, so one that has been made can seem unstable, most of all where that element is among its competing phases.", "r²SCAN can give a metal moments that are too large, or that the real one lacks, and can choose the wrong order."], "values": {"mean_charges_e": {"Ti": 1.45, "Cr": 0.85, "Ni": -0.42}, "charges_of_unlike_sites_e": {"Ni1": -0.3, "Ni2": -0.47, "Ni3": -0.47, "Ni4": -0.39}, "mean_basin_volumes_Å3": {"Ti": 8.8, "Cr": 9.8, "Ni": 12.0}}, "structure": {"cell": {"a": 3.558, "c": 10.682}, "sites": [["Ti", "2g", 0, 0, 0.3313], ["Cr", "1a", 0, 0, 0], ["Ni", "1c", 0.5, 0.5, 0], ["Ni", "2e", 0, 0.5, 0.5], ["Ni", "2h", 0.5, 0.5, 0.333], ["Ni", "4i", 0, 0.5, 0.1654]], "relaxed_in": "r²SCAN", "starting_structure": "a calculated one from the Alexandria database"}, "ground_state": {"method": "r²SCAN", "program": "our DFT code", "energy_above_hull_meV_per_atom": 28, "magnetic_order": "ferromagnetic"}, "run_times": {"this_property": ["Our DFT code, r²SCAN single point with Bader charges (12 atoms, 784 k-points, spin-polarised): 59 s on 16 vCPUs (AMD EPYC)."]}}